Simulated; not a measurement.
{"formula": "Mn2TaS6", "space_group": "C2/m", "property": "surface energy and work function", "of": {"face": "(1 0 -1)", "termination": "2 S, with 4 S at 0.18 Å beneath it as cut"}, "method": {"name": "r²SCAN+rVV10 on a slab", "program": "dft", "known_error": "In our r²SCAN tests on four faces of Fe and Ni, work functions were 0.25 to 1.0 eV too low, and Fe's mean surface energy matched measurement; other magnets' are untested."}, "notes": ["The slab was started in the crystal's magnetic order, and no other was tried at the face.", "The surface stress is rough: in our test on one face of a metal, it went from 0.8 to 1.9 N/m with the mesh and the thickness.", "Layers, chains or molecules can stay where the learned potential left them, with forces under the limit, so the outer atoms' moves are unsure.", "The moments are sizes, for each element's outermost atoms, however deep those lie. Each is within a sphere whose radius is about 0.4 of its atom's shortest bond, so a change in that bond at the face changes the value by that alone.", "The cut breaks no bond between nearest neighbours.", "The slab is bare and stoichiometric. A learned potential (PET-OMat) chose its cut and starting positions, from which r²SCAN+rVV10 relaxed it. A reconstruction may have been missed, and no other thickness was tried.", "The values leave out spin–orbit coupling.", "The remaining notes are on the crystal's structure and ground state.", "Without a U, r²SCAN+rVV10 can turn an insulating sulfide or selenide with moments into a metal, as r²SCAN did GaV₄S₈ in our tests, though most such metals had no gap in HSE06 either.", "r²SCAN+rVV10 can give a metal moments that are too large, or that the real one lacks, and can choose the wrong order."], "caution": "The crystal's structure or ground state is in some doubt; see the notes after the results.", "structure": {"cell": {"a": 15.067, "b": 3.407, "c": 14.246, "beta": 106.65}, "sites": [["Mn", "4i", 0.3282, 0, 0.0813], ["Mn", "4i", 0.3337, 0, 0.5829], ["Ta", "4i", 0.0128, 0, 0.75], ["S", "4i", 0.1644, 0, 0.3032], ["S", "4i", 0.1713, 0, 0.0346], ["S", "4i", 0.173, 0, 0.5325], ["S", "4i", 0.1731, 0, 0.7935], ["S", "4i", 0.4951, 0, 0.1283], ["S", "4i", 0.4971, 0, 0.6212]], "relaxed_in": "r²SCAN+rVV10", "starting_structure": "a calculated one from the Alexandria database", "slab": {"atoms": 72, "thickness_A": 11.7, "surface_cell": {"a": 3.41, "b": 35.04, "gamma": 90.0}}}, "values": {"surface_energy_J_per_m2": 0.16, "cleavage_energy_meV_per_A2": 20.4, "work_function_eV": 5.55, "tensile_surface_stress_averaged_over_directions_N_per_m": 0.1, "outer_atoms_move_out_from_slab_middle_A": {"S": 0.05}, "moment_within_spheres_of_topmost_atoms_μB": {"Mn": 3.1}, "their_moment_within_spheres_in_the_crystal_μB": {"Mn": 3.11}}, "ground_state": {"method": "r²SCAN+rVV10", "program": "dft", "energy_above_hull_meV_per_atom": 30, "magnetic_order": "antiferromagnetic"}, "notes_on_the_results": {"notes": ["The remaining notes are on the crystal's structure and ground state.", "The crystal's relaxation began in space group C2/m with 9 atoms in the primitive cell, and didn't keep that symmetry.", "Against the structure on which the magnetic orders were first compared, the lowest one's relaxation strains the crystal by up to 1.8% and shifts atoms by up to 0.19 Å."]}, "run_times": {"this_property": ["The learned potential PET-OMat, first guess at the structure, which DFT may not use (36 atoms): 16 s on 4 vCPUs (AMD EPYC).", "The learned potential PET-OMat, screening and relaxations of candidate slabs, 3 runs: from 2.1 min (at most 96 atoms, 1 face) to 10 min (at most 159 atoms, 6 faces) on 16 vCPUs (AMD EPYC), summing to 17 min.", "r²SCAN+rVV10 relaxation in a fixed cell, 3 runs (72 atoms, 22 k-points, spin-polarised, cell with vacuum): from 2.8 min (6 steps) to 9.7 min (9 steps) on 16 vCPUs (AMD EPYC), summing to 20 min.", "r²SCAN+rVV10 single point, 5 runs (spin-polarised): from 2.8 min (36 atoms, 384 k-points) to 7.6 min (72 atoms, 48 k-points, cell with vacuum) on 16 vCPUs (AMD EPYC), summing to 23 min.", "Together these used 16 vCPU-hours.", "These runs were for 3 cuts of its faces together."]}}